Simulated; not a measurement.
{"formula": "SrHgPb", "space_group": "P6_3mc", "property": "surface energy and work function", "of": {"face": "(1 0 -1 2)", "terminations": ["half a plane of Hg, with Pb at 0.56 Å and 2 Sr at 0.84 Å beneath it as cut", "half a plane of Hg, with Pb at 1.45 Å beneath it as cut"]}, "method": {"name": "r²SCAN on a slab", "program": "dft", "known_error": "In our r²SCAN tests, work functions were 0.2 eV too low on average and up to 0.7 (37 faces of 16 crystals), and five elements' mean surface energies within 21% of measurement; compounds' are untested."}, "notes": ["The surface stress is rough: in our test on one face of a metal, it went from 0.8 to 1.9 N/m with the mesh and the thickness.", "The cut leaves half of one plane on each side, and a face that ends in a whole plane can have very different values.", "The cut breaks 11.5 Sr–Hg (3.33 to 3.87 Å), 9.9 Sr–Pb (3.41 to 3.76 Å), 6.6 Hg–Pb (3.01 to 3.38 Å) and 3.3 Sr–Sr (4.15 Å) bonds per nm², for the two new faces together.", "The slab's two sides differ, so its energy and stress are their means, and any pair of numbers is in the order of the terminations.", "The slab is bare and stoichiometric. A learned potential (PET-OMat) chose its cut and starting positions, from which r²SCAN relaxed it, with its middle held. A reconstruction may have been missed, and no other thickness was tried.", "The values leave out spin–orbit coupling."], "caution": "Some of these results are doubtful; see the notes after them.", "structure": {"cell": {"a": 5.047, "c": 8.3}, "sites": [["Sr", "2a", 0, 0, 0], ["Hg", "2b", "1/3", "2/3", 0.1933], ["Pb", "2b", "1/3", "2/3", 0.7864]], "relaxed_in": "r²SCAN", "starting_structure": "a calculated one from the Materials Project", "slab": {"atoms": 60, "thickness_A": 15.0, "surface_cell": {"a": 10.09, "b": 12.05, "gamma": 90.0}}}, "values": {"mean_surface_energy_J_per_m2": 0.59, "work_function_eV": [3.22, 3.63], "mean_tensile_surface_stress_averaged_over_directions_N_per_m": 0.6, "outer_atoms_move_out_from_slab_middle_A": [{"Hg": -0.57}, {"Hg": 0.8}]}, "ground_state": {"method": "r²SCAN", "program": "dft", "energy_above_hull_meV_per_atom": 0, "magnetic_order": "none"}, "notes_on_the_results": {"notes": ["Relaxing moves Hg atoms by up to 1.3 Å, so the values are of a face that has rearranged, and may no longer end as it was cut.", "Another cut of this face gives 0.53 J/m², as the mean of its two sides.", "The remaining notes are on the crystal's structure and ground state.", "Learned potentials relaxed some other structures of this formula and put them higher, and DFT didn't calculate them, so one may still be lower.", "Spin–orbit coupling takes the ground state's density of states at the Fermi level from 0.12 to 0.16 per eV per atom."]}, "run_times": {"this_property": ["The learned potential PET-OMat, first guess at the structure, which DFT may not use (6 atoms): 10 s on 4 vCPUs (AMD EPYC).", "The learned potential PET-OMat, screening and relaxations of candidate slabs, 3 runs (at most 112 atoms): from 29 s (1 face) to 4.2 min (12 faces) on 16 vCPUs (AMD EPYC), summing to 5.7 min.", "r²SCAN relaxation in a fixed cell, 6 runs (cell with vacuum): from 13 s (12 atoms, 64 k-points, 4 steps) to 9.4 min (60 atoms, 12 k-points, 14 steps) on 16 vCPUs (AMD EPYC), summing to 16 min.", "r²SCAN single point, 7 runs: from 31 s (12 atoms, 616 k-points) to 4.4 min (60 atoms, 30 k-points, cell with vacuum) on 16 vCPUs, summing to 10 min.", "r²SCAN single point, 4 runs: from 30 s (6 atoms, 968 k-points) to 2.0 min (6 atoms, 1,210 k-points) on 4 vCPUs (AMD EPYC), summing to 4.8 min.", "Together these used 8.9 vCPU-hours.", "These runs were for 6 cuts of its faces together."]}}